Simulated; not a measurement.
{"formula": "ThSiO4", "space_group": "P2_1/c", "property": "spin–orbit splittings at the band edges", "method": {"name": "r²SCAN with spin–orbit coupling", "program": "dft", "known_error": "In our tests on 11 semiconductors with no atom heavier than tellurium, r²SCAN's split-off energies were typically 5% under the measured ones (in Carrier and Wei, arXiv:cond-mat/0403409), while its gaps are usually too narrow, and its spin splittings have had only one test against measurement (Sakano et al., arXiv:1205.3005)."}, "notes": ["The bands, and so the gap, were made self-consistent with spin–orbit coupling, with no atom moved.", "The crystal has an inversion, which with time reversal keeps every level twofold, so no band's spins are split.", "Coordinates of k are in the reciprocal axes of the conventional cell.", "The remaining notes are on the crystal's structure and ground state.", "A real form can lie above another if it is made at high pressure or temperature. DFT can also misrank two forms, as r²SCAN puts rutile above anatase, and hcp Co above bcc.", "The gap in r²SCAN is typically 20 to 30% too narrow, by our tests."], "structure": {"cell": {"a": 6.511, "b": 6.983, "c": 8.101, "beta": 125.88}, "sites": [["Th", "4e", 0.1853, 0.1541, 0.2834], ["Si", "4e", 0.3097, 0.6622, 0.1978], ["O", "4e", 0.1076, 0.6611, 0.6118], ["O", "4e", 0.1767, 0.002, 0.7485], ["O", "4e", 0.3455, 0.6052, 0.0212], ["O", "4e", 0.3991, 0.2138, 0.12]], "relaxed_in": "r²SCAN", "starting_structure": "a measured one from the Crystallography Open Database"}, "values": {"r²SCAN_gap_without_the_coupling_eV": 5.36, "r²SCAN_gap_with_the_coupling_eV": 5.35, "valence_top_at": "zone-boundary point k = (0.5, 0, 0)", "conduction_bottom_at": "near k = (0.36, 0.01, −0.46)", "valence_spin_splitting_meV": 0, "valence_spin_splitting_coefficient_α_eV_Å": 0, "conduction_spin_splitting_meV": 0, "conduction_spin_splitting_coefficient_α_eV_Å": 0}, "ground_state": {"method": "r²SCAN", "program": "dft", "energy_above_hull_meV_per_atom": 13, "magnetic_order": "none"}, "notes_on_the_results": {"notes": ["Without the coupling, neither edge is a threefold level that lies clear of the other bands, so no split-off energy is given.", "The remaining notes are on the crystal's structure and ground state.", "The crystal lies 13 meV per atom above another structure of this formula, a measured one (COD 9007624) in space group I4_1/amd."]}, "run_times": {"this_property": ["r²SCAN+SOC single point with band energies (24 atoms, 36 k-points, with a search for the band edges over many further k-points): 29 s on 16 vCPUs (AMD EPYC)."]}}